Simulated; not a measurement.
{"formula": "Ag2Se", "space_group": "P2_12_12_1", "property": "Seebeck coefficient against doping and temperature", "of": {"carriers": "holes"}, "method": {"name": "Boltzmann equation at a constant relaxation time, on r²SCAN's bands with spin–orbit coupling", "program": "The DFT code and BoltzTraP2 26.3.1", "known_error": "In our tests on six undoped semimetals at 300 K, it had the wrong sign in four, and missed the measured coefficients by 9 to 177 μV/K. In later tests with the DFT code on ScAs and WSi₂, whose bands overlap by over 1 eV, it had the right signs, and missed their small coefficients by up to 7 μV/K. In our tests on 18 doped crystals with gaps under 1 eV in r²SCAN, it missed 76 measured coefficients by 24 μV/K in the median, and nine in ten by under 100."}, "notes": ["BoltzTraP2 interpolated the bands from 289 k-points that symmetry leaves distinct, and misses further points near the edges by about 2 meV.", "Each mass is that of one parabolic band with as many holes and the same conductivity or Seebeck coefficient. Those are of the holes alone, and count the undoped crystal's own among them.", "The values without an axis are for grains of all orientations side by side.", "While one sign of carrier conducts, the coefficient depends on how the relaxation time changes with energy, and not on its length. The second set of values has scattering in proportion to the density of states, which in doped crystals missed measurements by more, nearly always falling short, and sometimes had the wrong sign. Among undoped semimetals it had the measured sign in CoSi, NbP, NbAs, TaAs and ScAs, but on r²SCAN's bands not in Fe₂VAl.", "Doping only moves the Fermi level in the static crystal's bands, which is crude at 10²¹ per cm³. Phonon drag and polarons are left out, and whether the crystal can be so doped or so heated isn't calculated.", "The remaining notes are on the crystal's structure and ground state.", "r²SCAN puts Cu's and Ag's filled d levels too high, so such a compound's gap is typically 0.6 to 1.1 eV too narrow, and can close."], "caution": "Some of these results are doubtful; see the notes after them.", "structure": {"cell": {"a": 4.441, "b": 7.067, "c": 7.691}, "sites": [["Ag", "4a", 0.0204, 0.2313, 0.3757], ["Ag", "4a", 0.1861, 0.6181, 0.5564], ["Se", "4a", 0.1209, 0.9931, 0.6618]], "relaxed_in": "r²SCAN", "starting_structure": "a measured one from the Crystallography Open Database"}, "values": {"net_doping_per_cm3": [1e+18, 1e+19, 1e+20, 1e+21], "seebeck_coefficient_microvolt_per_K": {"300 K": [-27, -9, 84, 66], "600 K": [-34, -25, 70, 122], "900 K": [-37, -31, 32, 149]}, "seebeck_coefficient_with_scattering_by_density_of_states_microvolt_per_K": {"300 K": [-112, -123, -105, -8], "600 K": [-88, -94, -135, -49], "900 K": [-73, -76, -105, -134]}, "seebeck_coefficient_by_axis_microvolt_per_K": {"a": {"300 K": [55, 79, 107, 55], "600 K": [27, 44, 130, 101], "900 K": [2, 12, 92, 136]}, "b": {"300 K": [-66, -54, 91, 87], "600 K": [-51, -43, 66, 147], "900 K": [-40, -34, 32, 166]}, "c": {"300 K": [-51, -43, 29, 49], "600 K": [-62, -58, -4, 115], "900 K": [-64, -62, -29, 141]}}, "conductivity_over_relaxation_time_1e18_per_ohm_m_s": {"300 K": [3.0, 2.9, 4.0, 22], "600 K": [5.4, 5.2, 5.2, 21], "900 K": [8.3, 8.1, 7.5, 19]}, "conductivity_over_relaxation_time_by_axis_1e18_per_ohm_m_s": {"a": {"300 K": [2.5, 2.7, 6.1, 29], "600 K": [4.2, 4.3, 6.0, 26], "900 K": [6.6, 6.5, 7.1, 23]}, "b": {"300 K": [3.0, 2.7, 2.9, 25], "600 K": [6.0, 5.8, 5.2, 25], "900 K": [9.6, 9.4, 8.5, 24]}, "c": {"300 K": [3.5, 3.3, 3.0, 11], "600 K": [5.8, 5.6, 4.5, 11], "900 K": [8.6, 8.4, 7.0, 11]}}, "undoped_seebeck_coefficient_microvolt_per_K": {"300 K": -28, "600 K": -35, "900 K": -37}, "undoped_seebeck_coefficient_with_scattering_by_density_of_states_microvolt_per_K": {"300 K": -110, "600 K": -87, "900 K": -73}, "undoped_seebeck_coefficient_by_axis_microvolt_per_K": {"a": {"300 K": 52, "600 K": 25, "900 K": 1}, "b": {"300 K": -67, "600 K": -52, "900 K": -40}, "c": {"300 K": -51, "600 K": -62, "900 K": -64}}, "undoped_conductivity_over_relaxation_time_1e18_per_ohm_m_s": {"300 K": 3.0, "600 K": 5.4, "900 K": 8.3}, "undoped_conductivity_over_relaxation_time_by_axis_1e18_per_ohm_m_s": {"a": {"300 K": 2.5, "600 K": 4.2, "900 K": 6.6}, "b": {"300 K": 3.0, "600 K": 6.1, "900 K": 9.6}, "c": {"300 K": 3.5, "600 K": 5.9, "900 K": 8.7}}, "undoped_carriers_of_each_sign_per_cm3": {"300 K": 1.5e+19, "600 K": 3.2e+19, "900 K": 5.6e+19}, "fermi_level_below_the_valence_band_top_eV": {"300 K": [-0.01, 0.0, 0.06, 0.21], "600 K": [-0.06, -0.05, 0.01, 0.18], "900 K": [-0.12, -0.11, -0.05, 0.15]}, "conductivity_mass_in_electron_masses": {"300 K": [0.72, 0.73, 0.86, 1.3], "600 K": [0.99, 1.0, 1.1, 1.4], "900 K": [1.3, 1.3, 1.3, 1.5]}, "seebeck_mass_in_electron_masses": {"300 K": [1.0, 1.0, 1.2, 2.3], "600 K": [1.5, 1.5, 1.6, 2.4], "900 K": [1.9, 1.9, 2.0, 2.4]}, "highest_power_factor_over_relaxation_time_1e10_W_per_m_K2_s": {"300 K": 9.4, "600 K": 31, "900 K": 43}, "doping_at_that_power_factor_per_cm3": {"300 K": 1e+21, "600 K": 1e+21, "900 K": 1e+21}, "seebeck_coefficient_at_that_power_factor_microvolt_per_K": {"300 K": 66, "600 K": 122, "900 K": 149}, "overlap_of_these_bands_eV": 0.08}, "ground_state": {"method": "r²SCAN", "program": "dft", "energy_above_hull_meV_per_atom": 0, "magnetic_order": "none"}, "notes_on_the_results": {"notes": ["The undoped crystal's own electrons and holes change the coefficient by 10 μV/K or more up to 10²⁰ per cm³ at 300 K, up to 10²⁰ at 600 K and up to 10²¹ at 900 K, and the second set's often at heavier doping and lower temperature too. Those values, of which some even have their sign reversed, hang on the overlap, and on giving electrons and holes the same relaxation time. r²SCAN can close a real gap. HSE06 gives these bands no gap.", "The bands have an overlap of 0.08 eV, against an overlap of 0.10 eV without spin–orbit coupling. A narrow gap or an overlap can change much with the method, and these results with it.", "Within 0.3 eV of their top, the valence bands have maxima at a point near k = (0, 0.05, 0.06) (2 valleys), at a point near k = (0.32, 0.35, 0) (4 valleys, in one spin–orbit branch, 0.22 eV lower), at a point near k = (0.3, 0.35, 0) (4 valleys, in one spin–orbit branch, 0.26 eV lower) and at a point near k = (0.07, 0, 0) (2 valleys, in one spin–orbit branch, 0.29 eV lower). Here k is in the reciprocal axes of the conventional cell. Valleys with a barrier of under 15 meV between them count as one. Where the coupling parts the spins, a valley that is named for a point may lie beside it.", "If the real crystal has a gap, even HSE06 may leave it too narrow or closed, since the structure was relaxed without one, which can move the bonds that set it.", "The undoped values hang on the overlap, and the coefficient above all on the assumption that electrons and holes have the same relaxation time.", "The highest power factor is sought among the dopings of 10¹⁷ to 10²¹ per cm³ that give the coefficient the carriers' own sign, and leave the Fermi level within 0.5 eV of the overlap. At 300, 600 and 900 K it is still rising at one of those limits. At 300 K its coefficient is under 100 μV/K in size, so the carriers' own conduction of heat would leave a poor thermoelectric."]}, "run_times": {"this_property": ["r²SCAN+SOC single point with band energies, 4 runs (12 atoms, 224 k-points): from 56 s (bands at 40 k-points) to 83 s (bands at 108 k-points) on 16 vCPUs (AMD EPYC), summing to 4.5 min.", "BoltzTraP2, band interpolation and Boltzmann transport (12 atoms, 16 bands, 289 irreducible k-points): 14 s on 4 vCPUs (AMD EPYC).", "BoltzTraP2, band interpolation and search for valleys (12 atoms, 16 bands, 289 irreducible k-points): 11 s on 4 vCPUs (AMD EPYC).", "Together these used 74 vCPU-minutes."]}}